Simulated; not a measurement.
{"formula": "KAlF4", "space_group": "P4/mmm", "property": "Seebeck coefficient against doping and temperature", "of": {"carriers": "electrons"}, "method": {"name": "Boltzmann equation at a constant relaxation time, on HSE06's bands with spin–orbit coupling, as our own script fitted them to its levels and r²SCAN's", "program": "The DFT code and BoltzTraP2 26.3.1", "known_error": "In our only tests with gaps over 1 eV in r²SCAN, on three oxides and TiCoSb, whose gaps reach 2.2 eV, it fell short of all 14 measured coefficients, typically by a third."}, "notes": ["BoltzTraP2 interpolated the bands from 85 k-points that symmetry leaves distinct, and misses further points near the edges by about 2 meV.", "Each mass is that of one parabolic band with as many electrons and the same conductivity or Seebeck coefficient.", "The values without an axis are for grains of all orientations side by side.", "While one sign of carrier conducts, the coefficient depends on how the relaxation time changes with energy, and not on its length. The second set of values has scattering in proportion to the density of states, which in doped crystals missed measurements by more, nearly always falling short, and sometimes had the wrong sign.", "The highest power factor is sought among the dopings of 10¹⁷ to 10²¹ per cm³ that give the coefficient the carriers' own sign, and leave the Fermi level within 0.5 eV of the gap.", "Doping only moves the Fermi level in the static crystal's bands, which is crude at 10²¹ per cm³. Phonon drag and polarons are left out, and whether the crystal can be so doped or so heated isn't calculated.", "The remaining notes are on the crystal's structure and ground state.", "A real form can lie above another if it is made at high pressure or temperature. DFT can also misrank two forms, as r²SCAN puts rutile above anatase, and hcp Co above bcc.", "The gap of a halide in r²SCAN is typically 25 to 35% too narrow, by our tests."], "caution": "Some of these results are doubtful; see the notes after them.", "values": {"net_doping_per_cm3": [1e+18, 1e+19, 1e+20, 1e+21], "seebeck_coefficient_microvolt_per_K": {"300 K": [-416, -224, -75, null], "600 K": [-506, -310, -133, null], "900 K": [-559, -362, -176, null]}, "seebeck_coefficient_with_scattering_by_density_of_states_microvolt_per_K": {"300 K": [-368, -182, -51, null], "600 K": [-459, -265, -98, null], "900 K": [-512, -316, -136, null]}, "seebeck_coefficient_by_axis_microvolt_per_K": {"a": {"300 K": [-416, -224, -74, null], "600 K": [-506, -310, -133, null], "900 K": [-559, -362, -176, null]}, "c": {"300 K": [-416, -224, -75, null], "600 K": [-506, -311, -134, null], "900 K": [-559, -362, -176, null]}}, "conductivity_over_relaxation_time_1e18_per_ohm_m_s": {"300 K": [0.051, 0.51, 5.0, null], "600 K": [0.05, 0.5, 4.9, null], "900 K": [0.05, 0.49, 4.9, null]}, "conductivity_over_relaxation_time_by_axis_1e18_per_ohm_m_s": {"a": {"300 K": [0.051, 0.51, 5.0, null], "600 K": [0.051, 0.5, 5.0, null], "900 K": [0.05, 0.5, 4.9, null]}, "c": {"300 K": [0.05, 0.5, 4.9, null], "600 K": [0.049, 0.49, 4.9, null], "900 K": [0.049, 0.49, 4.8, null]}}, "fermi_level_above_the_conduction_band_bottom_eV": {"300 K": [-0.06, 0.01, 0.14, null], "600 K": [-0.17, -0.05, 0.12, null], "900 K": [-0.31, -0.13, 0.1, null]}, "conductivity_mass_in_electron_masses": {"300 K": [0.55, 0.55, 0.57, null], "600 K": [0.56, 0.56, 0.57, null], "900 K": [0.57, 0.57, 0.58, null]}, "seebeck_mass_in_electron_masses": {"300 K": [0.55, 0.55, 0.56, null], "600 K": [0.55, 0.55, 0.56, null], "900 K": [0.55, 0.55, 0.56, null]}, "highest_power_factor_over_relaxation_time_1e10_W_per_m_K2_s": {"300 K": 3.1, "600 K": 8.7, "900 K": 16}, "doping_at_that_power_factor_per_cm3": {"300 K": 4e+19, "600 K": 1e+20, "900 K": 2e+20}, "seebeck_coefficient_at_that_power_factor_microvolt_per_K": {"300 K": -129, "600 K": -130, "900 K": -135}, "gap_of_these_bands_eV": 9.28}, "structure": {"cell": {"a": 3.619, "c": 6.165}, "sites": [["K", "1a", 0, 0, 0], ["Al", "1d", 0.5, 0.5, 0.5], ["F", "2e", 0, 0.5, 0.5], ["F", "2h", 0.5, 0.5, 0.213]], "relaxed_in": "r²SCAN", "starting_structure": "a calculated one from the Materials Project"}, "ground_state": {"method": "r²SCAN", "program": "dft", "energy_above_hull_meV_per_atom": 15, "magnetic_order": "none"}, "notes_on_the_results": {"notes": ["The bands are r²SCAN's, corrected by a fit to HSE06's own levels at 60 k-points. Near the edges the fit misses a point that is left out of it by about 1 meV, on average.", "The bands have a gap of 9.28 eV, against a gap of 7.93 eV in r²SCAN with spin–orbit coupling.", "Within 0.3 eV of their bottom, the conduction bands have minima at Γ (one valley).", "A null Seebeck coefficient at one doping is where the Fermi level would lie over 0.5 eV beyond the gap, which wasn't calculated.", "The remaining notes are on the crystal's structure and ground state.", "The crystal lies 15 meV per atom above another structure of this formula, a measured one (COD 1000208) in space group P2_1/m."]}, "run_times": {"this_property": ["r²SCAN+SOC single point with band energies, 5 runs (6 atoms, 128 k-points): from 9 s (bands at 4 k-points) to 21 s (bands at 60 k-points) on 4 vCPUs (Intel Xeon), summing to 74 s.", "Gaussian-process model of a hybrid's correction to the bands, 3 runs: 1 s each on 4 vCPUs, summing to 3 s.", "HSE06+SOC single point with band energies, 2 runs (6 atoms, 75 k-points, light settings): 20 s (bands at 20 k-points) and 26 s (bands at 28 k-points) on 16 vCPUs (Intel Xeon).", "BoltzTraP2, band interpolation and Boltzmann transport (6 atoms, 7 bands, 85 irreducible k-points): 5 s on 4 vCPUs (AMD EPYC).", "BoltzTraP2, band interpolation and search for valleys (6 atoms, 7 bands, 85 irreducible k-points): 2 s on 4 vCPUs (AMD EPYC).", "Together these used 18 vCPU-minutes."]}}